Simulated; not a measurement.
{"formula": "NaZn3(CO3)4", "space_group": "R32", "property": "plasma frequency and Fermi velocity", "method": {"name": "r²SCAN", "program": "The DFT code and BoltzTraP2 26.3.1", "known_error": "In our tests on 28 metals, its plasma frequencies missed the measured ones by 13% in the median and were mostly too high, most of all in the magnets Fe and FeSn, at 1.7 and 2.6 times the measured."}, "notes": ["BoltzTraP2 interpolated the bands from 344 irreducible k-points. The sums over the Fermi surface are at 300 K, without spin–orbit coupling. The plasma frequency is Drude's, unscreened. All electrons are taken to have one mean free path λ, which isn't calculated. Correlations that make electrons heavier are left out.", "These are the figures of the magnetic order that is given, and can change much with that order.", "The remaining notes are on the crystal's structure and ground state.", "Without a U, r²SCAN can turn an insulating oxide or halide with moments into a metal.", "r²SCAN can give a metal moments that are too large, or that the real one lacks, and can choose the wrong order."], "caution": "The crystal's structure or ground state is in some doubt; see the notes after the results.", "structure": {"cell": {"a": 9.498, "c": 7.813}, "sites": [["Na", "3a", 0, 0, 0], ["Zn", "9d", 0.5371, 0, 0], ["C", "3b", 0, 0, 0.5], ["C", "9e", 0.4589, 0, 0.5], ["O", "9e", 0.5949, 0, 0.5], ["O", "9e", 0.8652, 0, 0.5], ["O", "18f", 0.0052, 0.2035, 0.188]], "relaxed_in": "r²SCAN", "starting_structure": "a calculated one from the Alexandria database"}, "values": {"plasma_frequency_eV": 1.29, "rms_fermi_velocity_1e5_m_per_s": 1.56, "resistivity_times_mean_free_path_1e-16_ohm_m2": 48.0, "lowest_plasma_frequency_eV": 0.78, "highest_plasma_frequency_eV": 1.47, "resistivity_times_mean_free_path_along_best_axis_1e-16_ohm_m2": 37.6, "resistivity_times_mean_free_path_along_worst_axis_1e-16_ohm_m2": 107, "spin_polarisation_of_current_percent": -100}, "ground_state": {"method": "r²SCAN", "program": "dft", "energy_above_hull_meV_per_atom": 40, "magnetic_order": "ferromagnetic", "kind_of_order_is_decided_in_this_method": false}, "notes_on_the_results": {"notes": ["The plasma frequency is 1.47 eV in the ab plane and 0.78 along c, with a root mean square of 1.29.", "The resistivity times λ is 37.6 × 10⁻¹⁶ Ω m² in the ab plane and 107 along c, with a harmonic mean of 48.0.", "The mean plasma frequency is 0.03 eV for the majority spin and 1.29 eV for the minority spin, which add in squares. In these sums the two spins have 0.00 and 0.26 states per eV and atom. With one relaxation time, the current's spin polarisation is 100%, in favour of the minority spin.", "The remaining notes are on the crystal's structure and ground state.", "The magnetic order is undecided, since the lowest states are too close to rank with confidence.", "The ground state's Fermi level lies about 0.2 eV below a gap of about 4.8 eV, with 1 hole between them for every 20 atoms. A functional without exact exchange, or a high symmetry, can spread out a carrier that the real crystal traps."]}, "run_times": {"this_property": ["r²SCAN single point with band energies, 5 runs (20 atoms, 8×8×8 k-mesh, spin-polarised): from 19 s (bands at 52 k-points) to 81 s (bands at 320 k-points) on 16 vCPUs, summing to 3.9 min.", "BoltzTraP2, band interpolation and Boltzmann transport, 3 runs (20 atoms, 6 bands): from 4 s (52 irreducible k-points) to 4 s (344 irreducible k-points) on 4 vCPUs (AMD EPYC), summing to 12 s.", "Together these used 63 vCPU-minutes."]}}